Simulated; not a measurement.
{"formula": "Ba2AgAu3Sb4", "space_group": "P-4m2", "property": "orbital make-up of the electronic states", "method": {"name": "r²SCAN+rVV10, with Löwdin's projections of the states", "program": "our DFT code", "known_error": "In our tests on 61 crystals, our DFT code and VASP agreed within 0.05 eV on a centre and 1 point on a share nine times in ten, but another choice of orbitals often changes a share by 10 to 60% of itself, and typically moves a centre by 0.1 eV, or by 0.3 for an early metal's d and 0.7 for a metal's p."}, "notes": ["Our DFT code projects the states on free atoms' orbitals, made orthogonal by Löwdin's method, and our own script averages over energy, so counts and shares are approximate.", "A shell's centre is the mean energy of the middle 80% of its filled states, over all its element's atoms, and its marks are the means around their 10% and 90% points. Its count includes its share of the bonds, so a formally empty shell has one too.", "Energies are from the Fermi level, and states are counted down to −12 eV, or −17 for Ba 5p, Sb 5s and Sb 5p. A shell may have gaps between its marks, so its centre is a mean and needn't be a level. Weight in a distant band can pull a mark far out, and the centre too.", "Densities of states are of both spins, and are converged to about 5%, except beside narrow peaks and in dips. Those at the Fermi level are averaged over about 0.1 eV, so beside a steep edge they take in its tail.", "The rest of the states lies in shells that aren't named, such as most elements' outer s, or in no orbital, as between the atoms. Most metals' empty p shells aren't projected on, so their neighbours' counts and shares take in part of that weight.", "The empty d shell of Ba is projected on for the shares, and not for the counts.", "The d shell of Ba is wide enough to take in part of the neighbours' states, so its weight at the Fermi level can be too high.", "These states are calculated without spin–orbit coupling, which would split Au 5d, Ba 5p and Sb 5p."], "values": {"filled_shells": {"Ba 5p": {"electrons_per_atom": 6.0, "centre_eV": -13.89, "lower_mark_eV": -14.0, "upper_mark_eV": -13.4}, "Ag 4d": {"electrons_per_atom": 9.9, "centre_eV": -4.95, "lower_mark_eV": -5.7, "upper_mark_eV": -3.9}, "Au 5d": {"electrons_per_atom": 9.7, "centre_eV": -4.94, "lower_mark_eV": -5.9, "upper_mark_eV": -3.3}, "Sb 5s": {"electrons_per_atom": 1.8, "centre_eV": -9.48, "lower_mark_eV": -11.2, "upper_mark_eV": -3.2}, "Sb 5p": {"electrons_per_atom": 4.0, "centre_eV": -3.15, "lower_mark_eV": -6.3, "upper_mark_eV": -0.7}}, "states_at_the_fermi_level_per_eV_per_atom": 0.38, "mean_states_per_eV_per_atom_in_ranges_from_the_fermi_level": {"−1.5 to 0 eV": 0.44, "−0.3 to 0 eV": 0.39, "0 to 0.3 eV": 0.29, "0 to 1.5 eV": 0.23}, "shares_at_the_fermi_level_percent": {"Sb 5p": 60, "Ba 5d": 13, "Au 5d": 13, "Sb 5s": 4, "Ag 4d": 2, "the rest": 8}, "states_at_the_fermi_level_per_eV_per_atom_of_its_element": {"Ba 5d": 0.25, "Ag 4d": 0.089, "Au 5d": 0.16, "Sb 5s": 0.035, "Sb 5p": 0.57}}, "structure": {"cell": {"a": 4.862, "c": 11.194}, "sites": [["Ba", "2g", 0, 0.5, 0.243], ["Ag", "1a", 0, 0, 0], ["Au", "1b", 0.5, 0.5, 0], ["Au", "2g", 0, 0.5, 0.6291], ["Sb", "1c", 0.5, 0.5, 0.5], ["Sb", "1d", 0, 0, 0.5], ["Sb", "2g", 0, 0.5, 0.8702]], "relaxed_in": "r²SCAN+rVV10", "starting_structure": "a calculated one from the Alexandria database"}, "ground_state": {"method": "r²SCAN+rVV10", "program": "our DFT code", "energy_above_hull_meV_per_atom": 4, "magnetic_order": "none"}, "notes_on_the_results": {"notes": ["Within 1.5 eV of the Fermi level the density of states, per eV and atom and averaged over about 0.1 eV, is highest (0.60) at the lower end of that range. Within 1.5 eV of the Fermi level it is lowest (0.14) at +0.75 eV."]}, "run_times": {"this_property": ["Our DFT code, r²SCAN+rVV10 single point with density of states, 2 runs (10 atoms, 196 k-points, 1,176-point k-mesh for the density of states): 40 to 41 s each on 16 vCPUs (AMD EPYC).", "Of these, the runs added for the analysis of the shells (methods run: r²SCAN+rVV10) used 11 vCPU-minutes.", "Of these, the runs added for the analysis of the Fermi level (methods run: r²SCAN+rVV10) used 11 vCPU-minutes.", "A calculation may also rest on runs that weren't added for it."]}}